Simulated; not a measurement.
{"formula": "Co3Ga4", "space_group": "R-3m", "property": "surface energy and work function", "of": {"face": "(1 0 -1 1)", "termination": "Ga, with Co at 0.43 Å, Ga at 0.86 Å, Co at 1.30 Å, Ga at 1.74 Å and Co at 2.18 Å beneath it as cut"}, "method": {"name": "r²SCAN on a slab", "program": "dft", "known_error": "In our r²SCAN tests on four faces of Fe and Ni, work functions were 0.25 to 1.0 eV too low, and Fe's mean surface energy matched measurement; other magnets' are untested."}, "notes": ["The slab was started in the crystal's magnetic order, and no other was tried at the face.", "The surface stress is rough: in our test on one face of a metal, it went from 0.8 to 1.9 N/m with the mesh and the thickness.", "The moments are sizes, for each element's outermost atoms, however deep those lie. Each is within a sphere whose radius is about 0.4 of its atom's shortest bond, so a change in that bond at the face changes the value by that alone.", "The cut breaks 30.4 Co–Ga (2.39 to 2.51 Å), 11.4 Ga–Ga (2.74 to 2.80 Å) and 7.6 Co–Co (2.77 Å) bonds per nm², for the two new faces together.", "The slab is bare and stoichiometric. A learned potential (PET-OMat) chose its cut and starting positions, from which r²SCAN relaxed it. A reconstruction may have been missed, and no other thickness was tried.", "The remaining notes are on the crystal's structure and ground state.", "r²SCAN puts the magnetic metals Cr, Fe and Co too low in energy beside many of their compounds, so one that has been made can seem unstable, most of all where that element is among its competing phases."], "caution": "The crystal's structure or ground state is in some doubt; see the notes after the results.", "structure": {"cell": {"a": 4.016, "c": 19.319}, "sites": [["Co", "3a", 0, 0, 0], ["Co", "6c", 0, 0, 0.2544], ["Ga", "6c", 0, 0, 0.1292], ["Ga", "6c", 0, 0, 0.3811]], "relaxed_in": "r²SCAN", "starting_structure": "a calculated one from the Alexandria database", "slab": {"atoms": 42, "thickness_A": 10.3, "surface_cell": {"a": 6.84, "b": 8.03, "gamma": 107.0}}}, "values": {"surface_energy_J_per_m2": 1.6, "work_function_eV": 4.21, "tensile_surface_stress_averaged_over_directions_N_per_m": 0.4, "outer_atoms_move_out_from_slab_middle_A": {"Ga": -0.09}, "moment_within_spheres_of_topmost_atoms_μB": {"Co": 1.56}, "their_moment_within_spheres_in_the_crystal_μB": {"Co": 0.7}}, "ground_state": {"method": "r²SCAN", "program": "dft", "energy_above_hull_meV_per_atom": 34, "magnetic_order": "antiferromagnetic"}, "notes_on_the_results": {"notes": ["The remaining notes are on the crystal's structure and ground state.", "DFT often gives a metal weak moments that the real one lacks, so this one's may not be real.", "In its magnetic order, a distortion shifts atoms by up to 0.01 Å, which is averaged out in the structure that is given."]}, "run_times": {"this_property": ["The learned potential PET-OMat, first guess at the structure, which DFT may not use (14 atoms): 13 s on 4 vCPUs (AMD EPYC).", "The learned potential PET-OMat, screening and relaxations of candidate slabs, 3 runs (at most 96 atoms): from 58 s (1 face) to 2.7 min (14 faces) on 16 vCPUs (AMD EPYC), summing to 5.1 min.", "r²SCAN relaxation in a fixed cell, 4 runs (spin-polarised, cell with vacuum): from 45 s (28 atoms, 54 k-points, 4 steps) to 3.4 min (56 atoms, 30 k-points, 5 steps) on 16 vCPUs (AMD EPYC), summing to 8.3 min.", "r²SCAN single point, 8 runs (spin-polarised): from 53 s (14 atoms, 1,232 k-points) to 3.9 min (56 atoms, 56 k-points, cell with vacuum) on 16 vCPUs (AMD EPYC), summing to 14 min.", "Together these used 7.4 vCPU-hours.", "These runs were for 4 cuts of its faces together."]}}